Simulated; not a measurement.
{"formula": "ZrV2Pd8", "space_group": "C2/m", "property": "relaxed structure and formation energy", "method": {"name": "r²SCAN", "program": "dft", "known_error": "On magnetic metals in our tests, it missed measured formation enthalpies by 0.08 eV per atom and volumes by 2% on average. Its competing phases and elements may have used any of our builds. Put on one zero, their energies agreed within 0.13 meV per atom in nine of ten, but about one magnetic run in fifty ended in another state."}, "notes": ["A learned potential took the relaxation's first steps, and DFT finished it. No distortion of lower symmetry was looked for, except any that an order of spins or orbitals brings, so the crystal may be unstable against one.", "The hull is built from a list of measured and predicted phases of these elements, in the same method. Most of those were relaxed by a learned potential and then loosely by DFT, which in a few left the potential's cell as it was.", "In our tests the cohesive energies of 22 transition metals missed by 0.4 eV per atom on average, and a compound carries its elements' errors in proportion.", "The states at the Fermi level are averaged over about 0.1 eV.", "A label such as Pd1 counts that element's sites, in the structure's order.", "The formation energy is relative to ω-Zr (lower in r²SCAN than its usual form), bcc V and fcc Pd (ferromagnetic in r²SCAN, unlike the real metal; the moments lower that metal by about 10 meV per Pd atom).", "Our list of phases has no other structure of this formula, so none was compared.", "A non-collinear magnetic order, of which none was calculated, may be lower.", "r²SCAN can give a metal moments that are too large, or that the real one lacks, and can choose the wrong order."], "structure": {"cell": {"a": 14.108, "b": 3.958, "c": 6.263, "beta": 106.7}, "sites": [["Zr", "2a", 0, 0, 0], ["V", "4i", 0.2756, 0, 0.3537], ["Pd", "4i", 0.1, 0, 0.4599], ["Pd", "4i", 0.1829, 0, 0.9184], ["Pd", "4i", 0.3574, 0, 0.8034], ["Pd", "4i", 0.4543, 0, 0.2736]], "relaxed_in": "r²SCAN", "before_relaxation": {"source": "a calculated one from the Alexandria database", "space_group": "C2/m", "cell": {"a": 14.058, "b": 3.986, "c": 6.445, "beta": 109.42}, "sites": [["Zr", "2a", 0, 0, 0], ["V", "4i", 0.2813, 0, 0.341], ["Pd", "4i", 0.1094, 0, 0.4635], ["Pd", "4i", 0.1824, 0, 0.9169], ["Pd", "4i", 0.3503, 0, 0.7897], ["Pd", "4i", 0.4575, 0, 0.2726]]}}, "values": {"formation_energy_eV_per_atom": -0.438, "energy_above_hull_meV_per_atom": 56, "cohesive_energy_eV_per_atom": 4.79, "band_gap_eV": 0.0, "states_at_fermi_level_per_eV_per_atom": 0.7, "unenhanced_sommerfeld_coefficient_mJ_per_K2_per_mol_of_atoms": 1.66, "density_g_per_cm3": 10.36, "volume_Å3_per_atom": 15.22, "magnetic_order": "antiferromagnetic", "kind_of_order_is_decided_in_this_method": true, "net_moment_μB_per_formula_unit": 0.0, "dimensions_of_bonding": 3, "is_polar": false, "nearest_neighbours_Å": {"V–Pd": 2.66, "Zr–Pd": 2.77}, "neighbours": {"Zr": "12 Pd at 2.77 to 2.84 Å [cuboctahedron]", "V": "10 Pd at 2.66 to 2.78 Å and 2 V at 2.93 Å [cuboctahedron]", "Pd1": "3 V (2 at 2.68 and 1 at 2.74 Å), 8 Pd at 2.75 to 3.01 Å and 1 Zr at 2.82 Å [cuboctahedron]", "Pd2": "3 V (1 at 2.66 and 2 at 2.78 Å), 8 Pd at 2.73 to 2.80 Å and 1 Zr at 2.77 Å [cuboctahedron]", "Pd3": "3 V (2 at 2.71 and 1 at 2.72 Å), 7 Pd at 2.75 to 2.87 Å and 2 Zr at 2.84 Å [cuboctahedron]", "Pd4": "1 V at 2.71 Å, 9 Pd at 2.76 to 2.87 Å and 2 Zr at 2.81 Å [cuboctahedron]"}, "shortest_distances_of_other_pairs_Å": {"Zr–V": 3.88, "Zr–Zr": 3.96}, "lowest_mixture_of_other_formulas": [{"formula": "VPd3", "space_group": "I4/mmm", "share_of_atoms": 0.364, "formation_energy_eV_per_atom": -0.278, "structure_is_from": "the Materials Project"}, {"formula": "ZrPd3", "space_group": "P6_3/mmc", "share_of_atoms": 0.364, "formation_energy_eV_per_atom": -0.847, "structure_is_from": "the Materials Project"}, {"formula": "VPd2", "space_group": "Immm", "share_of_atoms": 0.273, "formation_energy_eV_per_atom": -0.314, "structure_is_from": "the Materials Project"}], "energy_above_that_mixture_meV_per_atom": 56}, "run_times": {"relaxation_and_ground_state": ["The learned potential PET-OMat, first guess at the structure, which DFT may not use (11 atoms): 15 s on 4 vCPUs (AMD EPYC).", "r²SCAN single point, 2 runs (11 atoms): 26 s (315 k-points, light settings) and 30 s (72 k-points, spin-polarised) on 4 vCPUs (Intel Xeon).", "r²SCAN single point, 19 runs (spin-polarised): from 9 s (11 atoms, 315 k-points, light settings) to 81 s (22 atoms, 168 k-points, light settings) on 16 vCPUs, summing to 9.6 min.", "r²SCAN relaxation, 2 runs (spin-polarised, 5 steps): 19 s (11 atoms, 240 k-points) and 28 s (22 atoms, 5×5×5 k-mesh) on 16 vCPUs (AMD EPYC).", "r²SCAN single point with band energies, 2 runs (22 atoms, 336 k-points, spin-polarised): 87 s (bands at 211 k-points) and 3.2 min (bands at 210 k-points) on 16 vCPUs.", "Together these used 4.1 vCPU-hours."]}}